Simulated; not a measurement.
{"property": "migration barrier, by several methods", "host": "HfSiO4", "host_structure": "zircon-type", "defect": "interstitial Cl", "charge": 1, "unpaired_electrons": 0, "definition": "The highest point of the lowest path that was found on which the guest can travel without end in at least one direction, counted from the defect's lowest form (a form is a relaxed local minimum), at a fixed charge and spin. As for diffusion in equilibrium, the path needn't pass through that form, though a guest that starts there has to get out of it first. The guest may take a host atom's site while that atom stays beside it (within 3.3 Å for the lowest form, unless the path has a lower one, and about 4.7 Å on the way, or 0.3 Å more in the larger cell). It leaves out the energy to form the defect, and any trapping at others. That path is r²SCAN's, for travel along [0 0 1]. A rough first look in r²SCAN tried the charges +1 and −1. This one was taken as the lowest of those over part of the gap. It needn't be the stable one at a given Fermi level.", "in_every_method": "The structures are r²SCAN's, in fixed supercells on the host's r²SCAN lattice, and the other methods' values are at those. A method shares the doubts of those that it builds on. There is no zero-point, thermal or spin–orbit term, and the two functionals have no added dispersion term. The values are for supercells with no spin polarisation, and a state with opposite moments on two parts of the defect can be lower. A charged cell has a uniform background, and no correction, which would nearly cancel in a barrier.", "check_against_measurements": "The only measured barriers of interstitials in oxides were of H, Li and He in TiO₂, SnO₂ and In₂O₃. The methods agreed far better with each other than with those. The search can miss a lower form or path, which no later method would mend, and a measured barrier can include trapping or be along a harder direction.", "methods": [{"method": "r²SCAN", "program": "dft", "how": "Plane-wave PAW DFT, on the host's r²SCAN lattice, with the supercell fixed and all atoms free. Forms were relaxed from many starts and joined by climbing-image elastic bands, in r²SCAN at 420 eV, in 96 sites with one mean-value k-point. The search then went on from its low forms and hops in 324 sites with the Γ point. In all it took 90 relaxations and 52 bands in r²SCAN. r²SCAN's barrier is from single points on the deciding structures, at 520 eV with one mean-value k-point. Those runs were made earlier, and aren't among the times below.", "known_error": "It missed 5 measured barriers in oxides by 0.42 eV on average (at worst 1.16 too low).", "doubts": ["Some of these results are doubtful; see the notes after them."], "barrier_eV": 0.27, "notes_on_the_results": {"doubts": ["The lowest form's or the saddle's largest moves, in the smaller cell and then in HSE06, add up to over 0.8 Å, so HSE06's value is less sure. That was in the earlier runs, in which HSE06 also relaxed the structures."]}}, {"method": "HSE06", "program": "dft", "how": "r²SCAN's value, plus the change from r²SCAN to HSE06 in self-consistent single points, in 96 sites at 520 eV with one mean-value k-point.", "known_error": "It missed 5 measured barriers in oxides by 0.44 eV on average (at worst 1.17 too low).", "barrier_eV": 0.22}, {"method": "RPA+ on r²SCAN's orbitals", "program": "dft", "how": "r²SCAN's value, plus the change from r²SCAN to exact exchange with random-phase correlation and a local short-range correction, evaluated once on r²SCAN's orbitals. That is for the whole cell of 96 sites at 500 eV, without the cores' correlation, at the one k-point (½, ½, 0).", "known_error": "It missed 5 measured barriers in oxides by 0.47 eV on average (at worst 1.16 too low). Another k-point moved its change by up to 0.24 eV in a test with a small gap, and by 0.03 or less in four others.", "barrier_eV": 0.31, "each_run_with_its_scf": ["30.8 minutes on 32 vCPUs, with 26 GiB", "30.8 minutes on 32 vCPUs, with 26 GiB"]}, {"method": "RPA+ on HSE06's orbitals", "program": "dft", "how": "HSE06's value, plus the change from HSE06 to exact exchange with random-phase correlation and a local short-range correction, evaluated once on HSE06's orbitals. That is for the whole cell of 96 sites at 500 eV, without the cores' correlation, at the one k-point (½, ½, 0).", "known_error": "It missed 5 measured barriers in oxides by 0.47 eV on average (at worst 1.16 too low). Other k-points moved its change by up to 0.05 eV in five hops in Si and Ge.", "barrier_eV": 0.28, "each_run_with_its_scf": ["37.8 minutes on 32 vCPUs, with 40 GiB", "37.4 minutes on 32 vCPUs, with 40 GiB"]}, {"method": "CCSD(T) embedded in RPA+", "program": "dft", "how": "The value in RPA+ on HSE06's orbitals, plus the change when coupled cluster with singles, doubles and perturbative triples replaces it for 22 electrons on and around 1 Cl, 2 O and 1 Si, in the same cell and at the same k-point. It keeps about 8 to 11 virtual natural orbitals for each occupied one, with an MP2 correction for more. The rest of the crystal stays in RPA+.", "known_error": "It missed 5 measured barriers in oxides by 0.46 eV on average (at worst 1.13 too low). A larger region or more virtual orbitals moved it by up to 0.03 eV in five simple closed-shell hops.", "barrier_eV": 0.22, "each_run_with_its_scf_and_rpa": ["64.6 minutes on 32 vCPUs, with 40 GiB", "69.3 minutes on 32 vCPUs, with 40 GiB"]}], "warnings_in_those_runs": {"correlation_precision": "With these settings, the correlated method runs partly below double precision."}, "structures": {"about": "r²SCAN's places in the smaller cell, in Å, of the atoms near the change, at the minimum and then at the saddle, where like atoms are paired by nearness. The saddle needn't lie beside the minimum, so the arrows needn't show a single hop, and an atom's periodic image may be nearer to the guest than the place that is shown. A star marks CCSD(T)'s region.", "unit_cell_ang": [[6.582, 0.0, 0.0], [0.0, 6.582, 0.0], [0.0, 0.0, 5.971]], "supercell_ang": [[-6.582, 6.582, 5.971], [6.582, -6.582, 5.971], [6.582, 6.582, -5.971]], "atoms": ["Cl* 0.00 0.00 0.00 → 0.31 0.61 -0.20", "O* -0.12 1.85 0.08 → -0.51 2.02 0.23", "Si* -1.50 1.62 -0.90 → -1.77 1.66 -0.91", "O* -0.09 -1.92 -0.16 → -0.09 -1.85 -0.37", "Hf -1.38 1.52 2.26 → -1.41 1.56 2.28", "O -2.55 1.53 0.32 → -2.74 1.51 0.32", "Hf 2.12 1.54 0.68 → 2.25 1.58 0.78", "O 2.26 0.32 -1.24 → 2.34 0.18 -1.34", "O -1.32 3.57 1.78 → -1.37 3.62 1.80", "Si -1.48 -1.85 0.80 → -1.33 -1.77 0.70", "O -1.57 -0.64 1.89 → -1.34 -0.51 1.74", "O -1.55 0.40 -1.98 → -1.60 0.37 -1.88", "O 2.26 -0.58 1.13 → 2.16 -0.57 1.10", "O -1.48 2.82 -1.94 → -1.56 2.81 -1.97", "O 0.75 1.46 2.52 → 0.76 1.51 2.53", "O 2.04 2.74 -1.21 → 2.02 2.66 -1.16", "Si 2.02 1.53 -2.30 → 2.03 1.47 -2.29", "O -0.13 4.80 -0.39 → -0.12 4.79 -0.37", "Hf 2.11 -1.79 -0.78 → 2.06 -1.84 -0.81", "O 1.97 3.59 1.11 → 2.00 3.60 1.13", "Si -1.33 4.79 0.70 → -1.34 4.82 0.70", "O -2.53 -1.77 -0.42 → -2.53 -1.77 -0.38", "O 0.75 -1.70 -2.62 → 0.75 -1.73 -2.68", "O 0.74 1.51 -3.29 → 0.73 1.47 -3.27", "Hf -1.37 -1.75 -2.35 → -1.34 -1.77 -2.29"]}, "run_times": ["r²SCAN single point, in the DFT code, 2 runs (97 atoms): 13 s each on 16 vCPUs (AMD EPYC).", "HSE06 single point, in the DFT code, 2 runs (97 atoms): 33 to 51 s each on 16 vCPUs (AMD EPYC).", "RPA+ single point on r²SCAN's orbitals, in the DFT code, 2 runs (97 atoms): 1,849 to 1,850 s each on 32 vCPUs (AMD EPYC).", "RPA+ single point on HSE06's orbitals, in the DFT code, 2 runs (97 atoms): 2,246 to 2,271 s each on 32 vCPUs (AMD EPYC).", "CCSD(T) within RPA+ single point on HSE06's orbitals, in the DFT code, 2 runs (97 atoms): 3,879 to 4,163 s each on 32 vCPUs (AMD EPYC)."]}